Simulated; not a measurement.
{"material": "LaIr₅ on InP(110)", "family": "metallic compounds on III–V and II–VI semiconductors", "design": {"semiconductor": "InP", "face": "(110)", "contact": "LaIr5"}, "name": "LaIr₅ on InP(110)", "semiconductor": "InP", "semiconductor_face": "(110)", "contact": "LaIr5", "contact_structure": "relaxed from COD 1523280", "contact_space_group": "P6/mmm", "spin": "none, so any magnetic order is left out", "terminating_element": null, "segregated_element": null, "method": "Periodic cells of alternating semiconductor and contact, each with two interfaces and its own orientation of the contact, which takes the strain. The learned potential PET-MAD chose each cell's endings and arrangement. Our DFT code then relaxed all but the semiconductor's middle in r²SCAN (PAW, 480 eV). A barrier joins r²SCAN's Fermi level to the bulk's HSE06 band edges through the electrostatic potential in that middle, with spin–orbit coupling in the valence edge. It and the interface energy are means of the cell's two interfaces. The interface energy is against the bulk semiconductor and the strained contact, whose strain energy is the learned potential's, at the chemical potentials given, which are in the middle of any range that is left free, and against the pure element for any added atoms. That with no reservoir has each cell at the potentials that favour it least, of those that the two crystals allow. A relaxation has settled once its forces are under 0.12 eV/Å and the next step promises under 0.03 eV, or once they are under 0.35 eV/Å and two steps have gained under 0.03 eV.", "check_against_measurements": {"summary": "This method failed its comparison with measurements on such contacts. Against 47 published barriers of cleanly laid contacts on III–V crystals, nearly all pure metals and two on an antimony-covered face, it was 0.30 eV off (root mean square), and 0.19 eV too low on average. The difference between two contacts on one crystal was 0.22 eV off, which is worse than the 0.17 eV of predicting none, though the difference between two semiconductors under one metal did beat that. These compounds, the ordered alloys and interface energies are unchecked. So these values are this method's, and aren't known to be a real contact's.", "properties": {}}, "notes": ["every interface is clean and at 0 K; the search lets the outer 3 to 4 Å of each crystal mix, which for a reactive metal can take up most or all of the contact, as that may be only 11 Å thick", "the search is short and can miss the lowest arrangement, and the barriers have no image lowering or band bending", "the k-mesh is shifted to leave out the zone's centre, so states at a band's very edge aren't sampled; a negative barrier means that the Fermi level lies in the band, and its size is rough", "VASP supplied the band edges' small steps from the k-mesh to the true extrema, and the spin–orbit shift"], "caution": "Some of these results are doubtful; see the notes after them.", "electron_barrier_eV": 0.23, "hole_barrier_eV": 1.1, "hse06_band_gap_eV": 1.34, "interface_energy_J_per_m2": -0.77, "interface_energy_with_no_reservoir_J_per_m2": -0.36, "values_are": "means over the cells", "cells_without_a_result": 0, "barrier_standard_error_eV": 0.14, "barrier_standard_error_is": "from the 0.14 eV by which such a contact's cells usually scatter", "chemical_potentials_against_the_elements_eV": {"In": -0.38, "P": -0.38, "La": -0.94, "Ir": -0.19}, "cells": [{"contact_face": "(10-11)", "contact_strains_percent": [4.0, -6.7], "area_angstrom2": 98.6, "formula": "In52Ir68La19P52", "electron_barrier_eV": 0.23, "hole_barrier_eV": 1.1, "interface_energy_J_per_m2": -0.77, "rough_electron_barriers_at_the_semiconductors_upper_and_lower_faces_from_the_field_in_its_middle_eV": [0.13, 0.34], "depth_of_the_deepest_atom_whose_bonding_differs_from_the_bulks_angstrom": 4.0, "k_mesh": [4, 4, 1], "largest_force_eV_per_angstrom": 0.068, "relaxation_settled": true, "thickest_mixed_layer_angstrom": 3.2, "contact_atoms": 87, "contact_atoms_over_3.6_angstrom_from_the_semiconductors": 52, "structure_from_the_learned_potential": {"lattice_angstrom": [[8.349, 5.904, 0.0], [-8.349, 5.904, 0.0], [6.193, 0.006, 42.536]], "species": ["Ir", "Ir", "Ir", "Ir", "Ir", "Ir", "Ir", "Ir", "Ir", "La", "Ir", "La", "Ir", "Ir", "Ir", "Ir", "La", "Ir", "P", "In", "P", "P", "P", "In", "Ir", "In", "Ir", "In", "La", "In", "P", "La", "P", "P", "In", "In", "P", "In", "P", "In", "In", "P", "P", "In", "P", "In", "In", "In", "In", "In", "P", "P", "P", "P", "In", "In", "In", "In", "P", "P", "P", "P", "In", "In", "In", "In", "P", "P", "P", "P", "In", "In", "In", "In", "P", "P", "P", "P", "In", "In", "In", "In", "P", "P", "P", "P", "In", "In", "In", "In", "P", "P", "P", "P", "In", "In", "In", "In", "P", "P", "P", "P", "In", "P", "P", "In", "P", "In", "P", "In", "In", "P", "P", "In", "In", "P", "In", "P", "La", "P", "In", "In", "P", "P", "Ir", "In", "La", "In", "Ir", "Ir", "Ir", "Ir", "P", "La", "Ir", "La", "La", "Ir", "Ir", "Ir", "Ir", "Ir", "Ir", "Ir", "Ir", "Ir", "Ir", "Ir", "Ir", "Ir", "Ir", "Ir", "La", "La", "La", "Ir", "Ir", "Ir", "Ir", "Ir", "Ir", "Ir", "Ir", "Ir", "Ir", "Ir", "Ir", "La", "La", "La", "Ir", "Ir", "Ir", "Ir", "Ir", "Ir", "Ir", "Ir", "Ir", "Ir", "Ir", "Ir", "Ir", "Ir", "Ir", "La", "La", "La", "Ir", "Ir", "Ir"], "cartesian_positions_angstrom": [[-1.262, 2.084, -16.403], [1.57, 8.537, -15.948], [-4.118, 8.502, -15.729], [-4.058, 6.015, -15.749], [1.489, 5.99, -15.75], [6.967, 5.707, -15.288], [1.805, 3.419, -15.178], [-4.409, 3.492, -15.214], [-1.646, 9.07, -14.974], [-1.124, 4.676, -14.296], [5.575, 7.711, -14.219], [1.132, 10.608, -14.06], [2.891, 7.412, -13.987], [0.001, 1.782, -13.949], [-5.512, 7.307, -13.779], [0.189, 7.481, -13.748], [4.215, 4.781, -13.78], [-2.828, 7.206, -13.418], [6.883, 6.184, -12.999], [-4.159, 4.85, -12.986], [1.539, 3.151, -12.927], [-1.383, 8.815, -12.697], [1.688, 6.464, -12.338], [4.538, 7.735, -11.707], [-1.734, 10.548, -11.273], [-4.776, 7.754, -11.244], [2.002, 4.506, -11.158], [-2.123, 6.059, -10.965], [0.2, 1.652, -10.737], [-5.902, 4.917, -10.718], [4.332, 5.316, -10.724], [0.555, 7.808, -10.103], [-0.027, 4.66, -9.86], [0.067, 10.697, -9.686], [-2.644, 8.734, -9.435], [-2.507, 2.883, -9.394], [-3.841, 4.963, -9.281], [2.9, 3.48, -8.818], [2.077, 7.478, -7.466], [4.024, 5.81, -7.431], [0.116, 5.816, -7.336], [6.18, 7.312, -7.324], [2.025, 1.538, -7.333], [-0.038, 11.779, -7.311], [-1.927, 7.461, -7.3], [-4.125, 6.119, -7.104], [-2.087, 8.855, -5.218], [2.087, 2.952, -5.218], [2.087, 8.855, -5.218], [-2.087, 2.952, -5.218], [-4.174, 4.428, -5.218], [0.0, 10.331, -5.218], [0.0, 4.428, -5.218], [4.174, 4.428, -5.218], [0.0, 0.0, -3.131], [4.174, 5.904, -3.131], [-4.174, 5.904, -3.131], [0.0, 5.904, -3.131], [-2.087, 7.38, -3.131], [-6.262, 7.38, -3.131], [2.087, 7.38, -3.131], [6.262, 7.38, -3.131], [2.087, 2.952, -1.044], [-2.087, 2.952, -1.044], [-2.087, 8.855, -1.044], [2.087, 8.855, -1.044], [0.0, 10.331, -1.044], [4.174, 4.428, -1.044], [-4.174, 4.428, -1.044], [0.0, 4.428, -1.044], [4.174, 5.904, 1.044], [0.0, 5.904, 1.044], [-8.349, 5.904, 1.044], [-4.174, 5.904, 1.044], [-6.262, 7.38, 1.044], [6.262, 7.38, 1.044], [-2.087, 7.38, 1.044], [2.087, 7.38, 1.044], [-2.087, 2.952, 3.131], [2.087, 8.855, 3.131], [2.087, 2.952, 3.131], [-2.087, 8.855, 3.131], [4.174, 4.428, 3.131], [0.0, 4.428, 3.131], [0.0, 10.331, 3.131], [-4.174, 4.428, 3.131], [0.0, 5.904, 5.218], [-4.174, 5.904, 5.218], [4.174, 5.904, 5.218], [0.0, 0.0, 5.218], [6.262, 7.38, 5.218], [2.087, 7.38, 5.218], [-6.262, 7.38, 5.218], [-2.087, 7.38, 5.218], [-2.135, 8.91, 7.266], [2.095, 8.88, 7.29], [2.081, 2.932, 7.289], [-2.063, 2.933, 7.298], [0.005, 4.433, 7.302], [-4.145, 4.416, 7.304], [4.123, 4.452, 7.333], [-0.003, 10.323, 7.344], [-0.044, 6.126, 9.213], [6.286, 7.263, 9.308], [-2.156, 7.504, 9.403], [-4.071, 5.825, 9.411], [-6.27, 7.223, 9.376], [4.123, 5.923, 9.431], [2.081, 7.48, 9.433], [-0.052, 11.632, 9.555], [1.876, 3.18, 11.074], [-0.214, 4.598, 11.184], [-4.074, 4.222, 11.478], [-1.969, 2.606, 11.51], [-2.358, 8.793, 11.635], [4.064, 4.603, 11.619], [2.061, 8.707, 11.685], [-0.082, 10.38, 11.94], [-5.894, 6.157, 12.634], [0.141, 1.987, 13.089], [-0.617, 5.564, 13.471], [5.428, 6.492, 13.428], [2.245, 7.028, 13.695], [-3.597, 7.711, 13.847], [-0.198, 11.624, 14.067], [-3.302, 4.474, 14.116], [2.38, 4.061, 14.137], [-0.564, 8.974, 14.592], [-2.002, 6.796, 15.408], [0.75, 6.695, 15.453], [-4.777, 6.414, 15.542], [3.62, 6.564, 15.516], [-7.056, 6.408, 15.766], [-0.776, 2.951, 15.858], [6.212, 6.234, 16.032], [2.439, 9.242, 16.054], [-3.39, 9.354, 16.295], [-0.195, 10.694, 16.742], [-3.102, 4.869, 16.866], [2.056, 4.977, 16.958], [1.959, 2.354, 17.033], [4.998, 8.231, 17.171], [-0.62, 8.09, 17.419], [-0.653, 5.548, 17.478], [-6.281, 5.797, 17.954], [4.438, 5.833, 17.931], [0.656, 3.785, 18.913], [-2.089, 9.889, 18.747], [-4.826, 3.796, 18.951], [0.746, 9.687, 18.994], [-2.024, 3.734, 19.029], [3.481, 3.724, 19.064], [-0.733, 0.749, 19.105], [-3.42, 6.676, 18.973], [1.904, 6.79, 19.211], [2.025, 1.816, 19.745], [-0.864, 8.017, 20.102], [4.89, 7.658, 19.738], [-6.113, 5.407, 20.587], [-0.696, 5.546, 20.341], [4.859, 5.307, 20.72], [-3.175, 8.784, 20.923], [2.069, 8.957, 21.227], [-0.508, 3.107, 21.185], [-2.022, 6.969, 22.35], [3.554, 7.095, 21.996], [0.764, 1.05, 22.18], [-3.391, 4.002, 22.049], [2.206, 4.006, 22.094], [-0.61, 9.953, 22.226], [-4.842, 7.167, 21.981], [0.69, 6.975, 22.253], [6.335, 7.096, 21.957], [-5.939, 5.141, 23.223], [-0.699, 4.925, 22.97], [4.935, 5.372, 23.398], [2.099, 8.54, 23.833], [-0.713, 2.598, 23.937], [-3.436, 8.768, 23.596], [-3.718, 6.253, 24.262], [2.456, 6.069, 24.148], [7.428, 6.041, 24.152], [-2.1, 4.41, 25.293], [3.608, 4.25, 25.572], [0.773, 10.28, 25.217], [4.951, 7.37, 25.414], [-6.376, 7.289, 25.264], [-0.621, 7.187, 25.259], [-4.849, 4.271, 25.437], [0.706, 4.467, 25.137], [-2.086, 10.111, 25.552]]}, "structure_relaxed_in_r2scan": {"lattice_angstrom": [[8.349, 5.904, 0.0], [-8.349, 5.904, 0.0], [6.102, 0.361, 42.684]], "species": ["Ir", "Ir", "Ir", "Ir", "Ir", "Ir", "Ir", "Ir", "Ir", "La", "Ir", "La", "Ir", "Ir", "Ir", "Ir", "La", "Ir", "P", "In", "P", "P", "P", "In", "Ir", "In", "Ir", "In", "La", "In", "P", "La", "P", "P", "In", "In", "P", "In", "P", "In", "In", "P", "P", "In", "P", "In", "In", "In", "In", "In", "P", "P", "P", "P", "In", "In", "In", "In", "P", "P", "P", "P", "In", "In", "In", "In", "P", "P", "P", "P", "In", "In", "In", "In", "P", "P", "P", "P", "In", "In", "In", "In", "P", "P", "P", "P", "In", "In", "In", "In", "P", "P", "P", "P", "In", "In", "In", "In", "P", "P", "P", "P", "In", "P", "P", "In", "P", "In", "P", "In", "In", "P", "P", "In", "In", "P", "In", "P", "La", "P", "In", "In", "P", "P", "Ir", "In", "La", "In", "Ir", "Ir", "Ir", "Ir", "P", "La", "Ir", "La", "La", "Ir", "Ir", "Ir", "Ir", "Ir", "Ir", "Ir", "Ir", "Ir", "Ir", "Ir", "Ir", "Ir", "Ir", "Ir", "La", "La", "La", "Ir", "Ir", "Ir", "Ir", "Ir", "Ir", "Ir", "Ir", "Ir", "Ir", "Ir", "Ir", "La", "La", "La", "Ir", "Ir", "Ir", "Ir", "Ir", "Ir", "Ir", "Ir", "Ir", "Ir", "Ir", "Ir", "Ir", "Ir", "Ir", "La", "La", "La", "Ir", "Ir", "Ir"], "cartesian_positions_angstrom": [[-1.086, 1.988, -16.46], [1.796, 8.489, -16.05], [-4.04, 8.438, -15.89], [-3.844, 5.974, -15.783], [1.633, 5.926, -15.798], [7.087, 5.579, -15.347], [1.962, 3.322, -15.265], [-4.222, 3.452, -15.295], [-1.679, 8.945, -14.969], [-0.858, 4.657, -14.281], [5.779, 7.718, -14.242], [1.309, 10.605, -14.186], [3.013, 7.435, -14.026], [0.183, 1.692, -14.001], [-5.218, 7.315, -13.786], [0.347, 7.514, -13.919], [4.268, 4.798, -13.907], [-2.594, 7.029, -13.272], [7.025, 6.111, -13.095], [-3.95, 4.703, -12.994], [1.704, 3.056, -12.999], [-1.225, 8.75, -12.727], [1.782, 6.493, -12.401], [4.649, 7.63, -11.76], [-1.639, 10.502, -11.345], [-4.675, 7.72, -11.195], [2.061, 4.481, -11.297], [-2.1, 5.939, -10.802], [0.194, 1.672, -10.787], [-5.883, 4.846, -10.846], [4.407, 5.155, -10.977], [0.58, 7.799, -10.199], [0.087, 4.64, -9.84], [0.134, 10.71, -9.735], [-2.575, 8.746, -9.438], [-2.59, 2.782, -9.356], [-3.919, 4.871, -9.268], [2.944, 3.64, -8.835], [2.058, 7.545, -7.488], [3.976, 5.854, -7.333], [0.135, 5.822, -7.352], [6.184, 7.271, -7.283], [2.036, 1.593, -7.387], [0.007, 11.767, -7.345], [-1.955, 7.434, -7.287], [-4.161, 6.125, -7.124], [-2.087, 8.855, -5.218], [2.087, 2.952, -5.218], [2.087, 8.855, -5.218], [-2.087, 2.952, -5.218], [-4.174, 4.428, -5.218], [0.0, 10.331, -5.218], [0.0, 4.428, -5.218], [4.174, 4.428, -5.218], [0.0, 0.0, -3.131], [4.174, 5.904, -3.131], [-4.174, 5.904, -3.131], [0.0, 5.904, -3.131], [-2.087, 7.38, -3.131], [-6.262, 7.38, -3.131], [2.087, 7.38, -3.131], [6.262, 7.38, -3.131], [2.087, 2.952, -1.044], [-2.087, 2.952, -1.044], [-2.087, 8.855, -1.044], [2.087, 8.855, -1.044], [0.0, 10.331, -1.044], [4.174, 4.428, -1.044], [-4.174, 4.428, -1.044], [0.0, 4.428, -1.044], [4.174, 5.904, 1.044], [0.0, 5.904, 1.044], [-8.349, 5.904, 1.044], [-4.174, 5.904, 1.044], [-6.262, 7.38, 1.044], [6.262, 7.38, 1.044], [-2.087, 7.38, 1.044], [2.087, 7.38, 1.044], [-2.087, 2.952, 3.131], [2.087, 8.855, 3.131], [2.087, 2.952, 3.131], [-2.087, 8.855, 3.131], [4.174, 4.428, 3.131], [0.0, 4.428, 3.131], [0.0, 10.331, 3.131], [-4.174, 4.428, 3.131], [0.0, 5.904, 5.218], [-4.174, 5.904, 5.218], [4.174, 5.904, 5.218], [0.0, 0.0, 5.218], [6.262, 7.38, 5.218], [2.087, 7.38, 5.218], [-6.262, 7.38, 5.218], [-2.087, 7.38, 5.218], [-2.15, 8.907, 7.273], [2.081, 8.887, 7.294], [2.08, 2.908, 7.32], [-2.063, 2.918, 7.319], [0.003, 4.42, 7.283], [-4.15, 4.403, 7.286], [4.11, 4.458, 7.331], [-0.021, 10.327, 7.349], [-0.041, 6.135, 9.174], [6.277, 7.274, 9.349], [-2.19, 7.462, 9.375], [-4.105, 5.761, 9.431], [-6.288, 7.21, 9.404], [4.103, 5.937, 9.434], [2.068, 7.489, 9.426], [-0.074, 11.608, 9.596], [1.798, 3.186, 11.101], [-0.249, 4.648, 11.152], [-4.101, 4.183, 11.522], [-1.944, 2.655, 11.543], [-2.428, 8.829, 11.542], [4.01, 4.617, 11.609], [2.034, 8.626, 11.748], [-0.123, 10.286, 11.965], [-5.914, 6.113, 12.646], [0.14, 2.036, 13.148], [-0.497, 5.546, 13.482], [5.488, 6.481, 13.404], [2.235, 6.922, 13.807], [-3.467, 7.85, 13.822], [-0.156, 11.609, 14.088], [-3.274, 4.481, 14.216], [2.542, 3.974, 14.212], [-0.531, 8.941, 14.646], [-1.96, 6.766, 15.361], [0.762, 6.58, 15.624], [-4.783, 6.53, 15.342], [3.748, 6.677, 15.541], [-7.051, 6.51, 15.816], [-0.667, 3.169, 15.954], [6.297, 6.372, 15.99], [2.395, 9.232, 16.059], [-3.263, 9.284, 16.426], [-0.184, 10.738, 16.732], [-3.312, 5.085, 17.024], [2.442, 4.929, 16.932], [2.013, 2.329, 17.223], [5.072, 8.358, 17.208], [-0.484, 8.179, 17.498], [-0.893, 5.726, 17.584], [-5.823, 5.71, 17.697], [4.647, 5.942, 18.012], [0.717, 4.06, 18.73], [-1.893, 10.038, 18.821], [-4.75, 3.858, 19.132], [0.913, 9.835, 19.014], [-1.94, 3.89, 19.081], [3.54, 3.821, 19.112], [-0.518, 0.922, 19.017], [-3.391, 6.833, 19.245], [2.028, 6.892, 19.212], [1.884, 2.264, 20.171], [-0.721, 8.201, 20.214], [5.03, 7.778, 19.76], [-6.066, 5.736, 20.403], [-0.588, 5.706, 20.378], [4.984, 5.509, 20.794], [-3.04, 9.007, 20.972], [2.204, 9.325, 21.378], [-0.306, 3.256, 21.136], [-1.949, 7.173, 22.373], [3.62, 7.31, 22.025], [0.878, 1.239, 22.374], [-3.26, 4.19, 22.14], [2.362, 4.261, 22.26], [-0.5, 10.196, 22.278], [-4.698, 7.363, 22.088], [0.874, 7.196, 22.21], [6.466, 7.302, 22.001], [-5.828, 5.297, 23.166], [-0.565, 5.148, 22.958], [5.031, 5.628, 23.492], [2.186, 8.759, 23.951], [-0.549, 2.865, 23.977], [-3.302, 8.99, 23.685], [-3.636, 6.507, 24.386], [2.601, 6.328, 24.232], [7.481, 6.302, 24.235], [-1.985, 4.692, 25.291], [3.729, 4.53, 25.66], [0.824, 10.53, 25.249], [5.091, 7.674, 25.52], [-6.279, 7.513, 25.362], [-0.554, 7.471, 25.218], [-4.792, 4.522, 25.497], [0.806, 4.757, 25.208], [-1.986, 10.364, 25.622]]}}], "notes_on_the_results": {"notes": ["in its cell the two crystals have mixed, so the interface isn't abrupt: the barrier there is that of the mixed layer found, and not of the contact's own crystal and face, and the interface energy includes the heat of that reaction, as far as this thin cell and short search let it go", "the search could add or remove atoms at the chemical potentials given, as if from a reservoir, and the interface energy includes what that gained; had the two crystals been their only source, with pure elements left over, the same cells would give −0.36 J/m², or less if those elements reacted in turn"]}, "run_times": ["structure search with the learned potential PET-MAD, 2 runs (180 to 191 atoms): 1,409 to 1,444 s each on 16 vCPUs (AMD EPYC).", "r²SCAN relaxation in our DFT code (191 atoms): 879 s on 60 vCPUs (AMD EPYC).", "r²SCAN single point in our DFT code (191 atoms): 1,197 s on 60 vCPUs (Intel Xeon)."]}